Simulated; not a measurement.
{"formula": "RuRh5B4", "space_group": "C2/m", "property": "orbital make-up of the electronic states", "method": {"name": "r²SCAN, with Löwdin's projections of the states", "program": "our DFT code", "known_error": "In our tests on 61 crystals, our DFT code and VASP agreed within 0.05 eV on a centre and 1 point on a share nine times in ten, but another choice of orbitals often changes a share by 10 to 60% of itself, and typically moves a centre by 0.1 eV, or by 0.3 for an early metal's d and 0.7 for a metal's p."}, "notes": ["Our DFT code projects the states on free atoms' orbitals, made orthogonal by Löwdin's method, and our own script averages over energy, so counts and shares are approximate.", "A shell's centre is the mean energy of the middle 80% of its filled states, over all its element's atoms, and its marks are the means around their 10% and 90% points. Its count includes its share of the bonds, so a formally empty shell has one too.", "Energies are from the Fermi level, and states are counted down to −12 eV, or −17 for B 2p. A shell may have gaps between its marks, so its centre is a mean and needn't be a level. Weight in a distant band can pull a mark far out, and the centre too.", "Densities of states are of both spins, and are converged to about 5%, except beside narrow peaks and in dips. Those at the Fermi level are averaged over about 0.1 eV, so beside a steep edge they take in its tail.", "The rest of the states lies in shells that aren't named, such as most elements' outer s, or in no orbital, as between the atoms. Most metals' empty p shells aren't projected on, so their neighbours' counts and shares take in part of that weight."], "structure": {"cell": {"a": 13.998, "b": 2.877, "c": 5.616, "beta": 101.08}, "sites": [["Ru", "2a", 0, 0, 0], ["Rh", "2c", 0, 0, 0.5], ["Rh", "4i", 0.325, 0, 0.4195], ["Rh", "4i", 0.3253, 0, 0.9166], ["B", "4i", 0.1309, 0, 0.8118], ["B", "4i", 0.4361, 0, 0.7199]], "relaxed_in": "r²SCAN", "starting_structure": "a calculated one from the Alexandria database"}, "values": {"filled_shells": {"Ru 4d": {"electrons_per_atom": 7.1, "centre_eV": -3.22, "lower_mark_eV": -6.9, "upper_mark_eV": -0.8}, "Rh 4d": {"electrons_per_atom": 8.1, "centre_eV": -3.23, "lower_mark_eV": -6.2, "upper_mark_eV": -0.8}, "B 2p": {"electrons_per_atom": 2.3, "centre_eV": -4.54, "lower_mark_eV": -6.8, "upper_mark_eV": -1.7}}, "states_at_the_fermi_level_per_eV_per_atom": 0.57, "mean_states_per_eV_per_atom_in_ranges_from_the_fermi_level": {"−1.5 to 0 eV": 0.76, "−0.3 to 0 eV": 0.59, "0 to 0.3 eV": 0.49, "0 to 1.5 eV": 0.36}, "shares_at_the_fermi_level_percent": {"Rh 4d": 73, "Ru 4d": 14, "B 2p": 6, "the rest": 6}, "states_at_the_fermi_level_per_eV_per_atom_of_its_element": {"Ru 4d": 0.83, "Rh 4d": 0.84, "B 2p": 0.092}}, "ground_state": {"method": "r²SCAN", "program": "our DFT code", "energy_above_hull_meV_per_atom": 47, "magnetic_order": "none"}, "notes_on_the_results": {"notes": ["Within 1.5 eV of the Fermi level the density of states, per eV and atom and averaged over about 0.1 eV, is highest (0.99) at −1.00 eV. Within 1.5 eV of the Fermi level it is lowest (0.26) at +0.85 eV."]}, "run_times": {"this_property": ["Our DFT code, r²SCAN single point with density of states (10 atoms, 1,183 k-points, 6,348-point k-mesh for the density of states): 79 s on 16 vCPUs (AMD EPYC)."]}}